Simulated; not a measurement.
{"formula": "Sr2HfSe4", "space_group": "Pbam", "property": "band gap under pressure", "method": {"name": "r²SCAN+rVV10, from cells of slightly less and more volume with the shape and atoms relaxed, at 0 K", "program": "dft", "known_error": "In our tests of r²SCAN on nine mostly stiff crystals without moments, the gap's dE/d ln V was on average 1.0 eV from the measured one and its dE/dP 7 meV per GPa, though a soft crystal's error per GPa can be many times that."}, "notes": ["The slopes leave out spin–orbit coupling, which can change them.", "The remaining notes are on the crystal's structure and ground state.", "The gap in r²SCAN+rVV10 is typically 20 to 30% too narrow, by our tests."], "values": {"gap_slope_with_pressure_meV_per_GPa": -47.3, "gap_slope_with_log_volume_eV": 2.4, "least_direct_gap_slope_with_log_volume_eV": 2.4, "hydrostatic_bulk_modulus_GPa": 50.6}, "structure": {"cell": {"a": 7.635, "b": 12.355, "c": 4.138}, "sites": [["Sr", "4g", 0.0924, 0.3196, 0], ["Hf", "2b", 0, 0, 0.5], ["Se", "4g", 0.2235, 0.051, 0], ["Se", "4h", 0.1213, 0.8011, 0.5]], "relaxed_in": "r²SCAN+rVV10", "starting_structure": "a calculated one from the Alexandria database"}, "ground_state": {"method": "r²SCAN+rVV10", "program": "dft", "energy_above_hull_meV_per_atom": 39, "band_gap_eV": 1.35, "band_gap_with_spin_orbit_eV": 1.29, "magnetic_order": "none"}, "notes_on_the_results": {"notes": ["With 2% less and more volume (steps of 0.02 in ln V), and the shape and atoms relaxed, the pressure changes by +1.05 and −0.97 GPa, which is a bulk modulus of 50.6 GPa. Each 1% of volume changes a by 0.29%, b by 0.44% and c by 0.27%.", "The r²SCAN+rVV10 gap changes by −49 meV when squeezed and by +46 meV when stretched, so dE/d ln V is 2.40 eV and dE/dP is −47.3 meV per GPa.", "The gap stays direct, so the least direct gap has nearly the same slope."]}, "run_times": {"this_property": ["r²SCAN+rVV10 relaxation in a fixed cell, 6 runs (14 atoms, 135 k-points): from 10 s (2 steps) to 36 s (4 steps) on 16 vCPUs, summing to 2.1 min.", "r²SCAN+rVV10 single point with band energies, 3 runs (14 atoms, 30 k-points, bands at 26 k-points): 7 to 10 s each on 16 vCPUs, summing to 25 s.", "Together these used 40 vCPU-minutes."]}}